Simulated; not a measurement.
{"formula": "Sc2Mg", "space_group": "C2/m", "property": "orbital make-up of the electronic states", "method": {"name": "r²SCAN, with Löwdin's projections of the states", "program": "our DFT code", "known_error": "In our tests on 61 crystals, our DFT code and VASP agreed within 0.05 eV on a centre and 1 point on a share nine times in ten, but another choice of orbitals often changes a share by 10 to 60% of itself, and typically moves a centre by 0.1 eV, or by 0.3 for an early metal's d and 0.7 for a metal's p."}, "notes": ["Our DFT code projects the states on free atoms' orbitals, made orthogonal by Löwdin's method, and our own script averages over energy, so counts and shares are approximate.", "A shell's centre is the mean energy of the middle 80% of its filled states, over all its element's atoms, and its marks are the means around their 10% and 90% points. Its count includes its share of the bonds, so a formally empty shell has one too.", "Energies are from the Fermi level, and states are counted down to −17 eV. A shell may have gaps between its marks, so its centre is a mean and needn't be a level. Weight in a distant band can pull a mark far out, and the centre too.", "Densities of states are of both spins, and are converged to about 5%, except beside narrow peaks and in dips. Those at the Fermi level are averaged over about 0.1 eV, so beside a steep edge they take in its tail.", "The rest of the states lies in shells that aren't named, such as most elements' outer s, or in no orbital, as between the atoms. Most metals' empty p shells aren't projected on, so their neighbours' counts and shares take in part of that weight.", "The d shell of Sc is wide enough to take in part of the neighbours' states, so its weight in the filled states and at the Fermi level can be too high.", "The remaining notes are on the crystal's structure and ground state.", "r²SCAN can give a metal moments that are too large, or that the real one lacks, and can choose the wrong order."], "structure": {"cell": {"a": 11.967, "b": 3.259, "c": 7.723, "beta": 104.53}, "sites": [["Sc", "4i", 0.0261, 0, 0.3077], ["Sc", "4i", 0.3043, 0, 0.3647], ["Mg", "4i", 0.3609, 0, 0.9757]], "relaxed_in": "r²SCAN", "starting_structure": "a calculated one from the Alexandria database"}, "values": {"filled_shells": {"Sc 3d": {"electrons_per_atom": 1.9, "centre_eV": -0.83, "lower_mark_eV": -2.1, "upper_mark_eV": -0.2}}, "states_at_the_fermi_level_per_eV_per_atom": 0.8, "mean_states_per_eV_per_atom_in_ranges_from_the_fermi_level": {"−1.5 to 0 eV": 0.97, "−0.3 to 0 eV": 1.16, "0 to 0.3 eV": 0.97, "0 to 1.5 eV": 1.09}, "shares_at_the_fermi_level_percent": {"Sc 3d": 74, "the rest": 26}, "states_at_the_fermi_level_per_eV_per_atom_of_its_element": {"Sc 3d": 0.88}}, "ground_state": {"method": "r²SCAN", "program": "our DFT code", "energy_above_hull_meV_per_atom": 27, "magnetic_order": "antiferromagnetic"}, "notes_on_the_results": {"notes": ["Within 1.5 eV of the Fermi level the density of states, per eV and atom and averaged over about 0.1 eV, is highest (1.46) at −0.30 eV. Within 1.5 eV of the Fermi level it is lowest (0.59) at −1.40 eV.", "The remaining notes are on the crystal's structure and ground state.", "Another structure of this formula, one from the Materials Project in space group Cmcm, lies 21 meV per atom below the crystal."]}, "run_times": {"this_property": ["Our DFT code, r²SCAN single point with density of states (12 atoms, 165 k-points, 1,080-point k-mesh for the density of states, spin-polarised): 2.4 min on 16 vCPUs (AMD EPYC)."]}}